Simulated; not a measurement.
{"formula": "Ag2HfF8", "space_group": "P-3m1", "property": "altermagnetism and spin splitting", "method": {"name": "r²SCAN", "program": "dft", "known_error": "Its classing of a given order agreed with a second analysis for all 137 antiferromagnets in our tests, so it is as sure as the calculated order and structure."}, "notes": ["In the calculated order, spins are opposed in all of the Ag–Ag pairs at 4.16 Å and in none at 4.38 Å. The real crystal's pattern can be another.", "The values leave out spin–orbit coupling.", "The remaining notes are on the crystal's structure and ground state.", "r²SCAN can choose the wrong magnetic order, or give one to a crystal that really has none."], "caution": "The crystal's structure or ground state is in some doubt; see the notes after the results.", "structure": {"cell": {"a": 6.761, "c": 4.156}, "sites": [["Ag", "2d", "1/3", "2/3", 0.262], ["Hf", "1a", 0, 0, 0], ["F", "2d", "1/3", "2/3", 0.7621], ["F", "6i", 0.1449, 0.8551, 0.2547]], "relaxed_in": "r²SCAN", "starting_structure": "a calculated one from the Alexandria database"}, "values": {"is_altermagnet": false, "largest_spin_moment_within_a_sphere_μB": 0.4}, "ground_state": {"method": "r²SCAN", "program": "dft", "energy_above_hull_meV_per_atom": 121, "magnetic_order": "antiferromagnetic"}, "notes_on_the_results": {"notes": ["It isn't an altermagnet, since a translation takes one spin's atoms to the other's, which makes the two spins' bands the same at every k-point. None of the orders that were searched is one.", "The remaining notes are on the crystal's structure and ground state.", "Without a U, the gap in r²SCAN of a compound with moments on an open d shell can be several times too narrow."]}}